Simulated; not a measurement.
{"formula": "Y3Pd8In", "space_group": "R3m", "property": "relaxed structure and formation energy", "method": {"name": "r²SCAN", "program": "dft", "known_error": "On alloys and other crystals with few anions or none in our tests, it missed measured formation enthalpies by 0.05 eV per atom and volumes by 1.5% on average. Its competing phases and elements may have used any of our builds. Put on one zero, their energies agreed within 0.13 meV per atom in nine of ten, but about one magnetic run in fifty ended in another state."}, "notes": ["A learned potential took the relaxation's first steps, and DFT finished it. No distortion of lower symmetry was looked for, except any that an order of spins or orbitals brings, so the crystal may be unstable against one.", "The hull is built from a list of measured and predicted phases of these elements, in the same method. Most of those were relaxed by a learned potential and then loosely by DFT, which in a few left the potential's cell as it was.", "In our tests the cohesive energies of 22 transition metals missed by 0.4 eV per atom on average, and a compound carries its elements' errors in proportion.", "The states at the Fermi level are averaged over about 0.1 eV.", "A label such as Y1 counts that element's sites, in the structure's order.", "The formation energy is relative to hcp Y (ferromagnetic in r²SCAN, unlike the real metal; the moments lower that metal by about 40 meV per Y atom), fcc Pd (ferromagnetic in r²SCAN, unlike the real metal; the moments lower that metal by about 10 meV per Pd atom) and tetragonal In.", "Our list of phases has no other structure of this formula, so none was compared."], "values": {"formation_energy_eV_per_atom": -0.759, "energy_above_hull_meV_per_atom": 122, "cohesive_energy_eV_per_atom": 4.72, "band_gap_eV": 0.0, "states_at_fermi_level_per_eV_per_atom": 0.6, "unenhanced_sommerfeld_coefficient_mJ_per_K2_per_mol_of_atoms": 1.43, "density_g_per_cm3": 9.27, "volume_Å3_per_atom": 18.41, "magnetic_order": "none", "dimensions_of_bonding": 3, "is_polar": true, "nearest_neighbours_Å": {"Pd–Pd": 2.67, "Pd–In": 2.99, "Y–Pd": 3.02}, "neighbours": {"Y1": "12 Pd (3 at 3.04, 3 at 3.13 and 6 at 3.25 Å), 3 In at 3.19 Å and 1 Y at 3.42 Å", "Y2": "12 Pd (6 at 3.13, 3 at 3.16 and 3 at 3.18 Å) and 4 Y (3 at 3.41 and 1 at 3.42 Å)", "Y3": "12 Pd (6 at 3.02, 3 at 3.22 and 3 at 3.38 Å), 1 In at 3.25 Å and 3 Y at 3.41 Å", "Pd1": "6 Pd (3 at 2.70 and 3 at 2.71 Å), 3 In at 3.12 Å and 3 Y at 3.13 Å [icosahedron]", "Pd2": "6 Pd (3 at 2.68 and 3 at 2.69 Å) and 6 Y (3 at 3.16 and 3 at 3.22 Å) [icosahedron]", "Pd3": "6 Pd (3 at 2.68, 2 at 2.70 and 1 at 2.71 Å), 1 In at 2.99 Å and 5 Y (2 at 3.13, 2 at 3.25 and 1 at 3.38 Å) [icosahedron]", "Pd4": "6 Pd at 2.67 to 2.71 Å, 4 Y (2 at 3.02, 1 at 3.04 and 1 at 3.18 Å) and 2 In at 3.29 Å [icosahedron]", "In": "12 Pd (3 at 2.99, 3 at 3.12 and 6 at 3.29 Å) and 4 Y (3 at 3.19 and 1 at 3.25 Å)"}, "lowest_mixture_of_other_formulas": [{"formula": "YPd3", "space_group": "Pm-3m", "share_of_atoms": 0.667, "formation_energy_eV_per_atom": -0.883, "structure_is_from": "the Materials Project"}, {"formula": "YPd2In", "space_group": "P6_3/mmc", "share_of_atoms": 0.333, "formation_energy_eV_per_atom": -0.876, "structure_is_by_analogy": true}], "energy_above_that_mixture_meV_per_atom": 122}, "structure": {"cell": {"a": 5.381, "c": 26.433}, "sites": [["Y", "3a", 0, 0, 0], ["Y", "3a", 0, 0, 0.1295], ["Y", "3a", 0, 0, 0.5163], ["Pd", "3a", 0, 0, 0.3182], ["Pd", "3a", 0, 0, 0.8182], ["Pd", "9b", 0.166, 0.834, 0.4026], ["Pd", "9b", 0.1678, 0.8322, 0.9012], ["In", "3a", 0, 0, 0.6394]], "relaxed_in": "r²SCAN", "before_relaxation": {"source": "a guess, made by putting other elements into a known structure and scaling its cell", "space_group": "R3m", "cell": {"a": 5.434, "c": 26.455}, "sites": [["Y", "3a", 0, 0, 0], ["Y", "3a", 0, 0, 0.1289], ["Y", "3a", 0, 0, 0.5142], ["Pd", "3a", 0, 0, 0.317], ["Pd", "3a", 0, 0, 0.8175], ["Pd", "9b", 0.166, 0.834, 0.401], ["Pd", "9b", 0.1681, 0.8319, 0.9008], ["In", "3a", 0, 0, 0.6409]]}}, "notes_on_the_results": {"notes": ["No lower state came from starting with parallel spins."]}, "run_times": {"relaxation_and_ground_state": ["The learned potential PET-MAD, first guess at the structure, which DFT may not use (12 atoms): 13 s on 4 vCPUs (Intel Xeon).", "r²SCAN single point, 5 runs (12 atoms): from 21 s (196 k-points, light settings) to 54 s (500 k-points) on 4 vCPUs (Intel Xeon), summing to 3.1 min.", "r²SCAN relaxation, 2 runs (12 atoms): 17 s (500 k-points, 4 steps) and 18 s (196 k-points, 5 steps) on 16 vCPUs (AMD EPYC).", "r²SCAN single point with band energies (12 atoms, 242 k-points, bands at 98 k-points): 14 s on 16 vCPUs (AMD EPYC).", "Together these used 27 vCPU-minutes."]}}